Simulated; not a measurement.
{"property": "core-level binding energies and their shifts (XPS)", "surface": "bare W(110)", "species": "CO2 (carbon dioxide), after a reaction on the surface. It is split into CO (bonded to the surface's W) and O (bonded to the surface's W). Within the adsorbate 1 C–O bond opened.", "structure_from": "r²SCAN+rVV10 in our DFT code relaxed it, after a search with a learned potential. That search was for the whole adsorbate and met this product on the way, so other products may lie lower, and the barrier to it wasn't calculated. In that functional it lies at -3.66 eV from the clean slab and the free adsorbate.", "series": ["Core levels of the products of the adsorption of oxidants on bare W(110), changing the oxidant", "Core levels of the products of the adsorption of CO2 on the close-packed faces of bare metals, changing the metal", "Core levels of the products of the adsorption of CO2 on the metals, nitrides and oxides that meet in selective deposition, changing the surface"], "slab": "The slab was cut from the bulk crystal, with 4 atomic layers. The lowest 2 are held at the bulk's places. Here its cell has 64 W, 2 O and C in all, on 1.13 nm², which makes 0.88 of the added species per nm².", "definition": "A binding energy is the energy that takes one electron out of that atom's core shell, with the other electrons relaxed and the nuclei held, as in the main line of an X-ray photoelectron spectrum (XPS). It counts from the Fermi level. For a shift from a gas, the clean face's work function is added. A shift is this line less the other, so that a positive one is a higher binding energy. Its initial-state part is the change in the depth of the shell's Kohn–Sham level without a hole, and its final-state part is the rest, which is negative where the hole is better screened. Satellites, multiplets and vibrations are left out.", "method": "Plane-wave PAW DFT in VASP 6.6.1, in r²SCAN, RPBE and PBEsol, all on that one structure, with a cutoff of 450 eV, real-space projectors, Gaussian smearing of 0.15 eV, a Γ-centred 3×3 mesh, and the Coulomb kernel cut off across the vacuum. The PAW files are W_sv_GW, O and C. Each energy is the difference of two self-consistent total energies, with and without the hole (ΔSCF). The hole is spherical and has no spin, and the rest of the core is frozen. The runs have no spin. The electron goes to the Fermi level. Our own classical correction, for a charge and its mirror image with the calculated dipole, takes out the repulsion of the hole's periodic images. Charges are Bader's, from critic2, and count the hole's own. They're only a rough guide to a shift, since a hole makes its atom's basin swell, and the border between two atoms of one element moves easily. So a species' gain of Bader electrons overstates what the hole draws from the slab, most of all where its atom is bonded to the surface. A bond here is a distance within about 0.4 Å of the sum of two covalent radii.", "scale": "The calculation gives only differences, so each functional is made to match one measured line of each element, which no shift depends on: O 1s at 539.9 eV in H2O gas (as given by Ozaki et al., 2016); C 1s at 290.84 eV in CH4 gas (as given by Wang and Chong, 2025); W 4f7/2 at 31.4 eV from the Fermi level in tungsten (as given by the X-Ray Data Booklet).", "known_errors": "Our lab check was on faces of metals, clean and with atoms or small molecules. r²SCAN missed 19 measured shifts of the substrate's own top atoms by 0.07 eV on average, or 20% of their mean size (RPBE by 0.06 eV and PBEsol by 0.06 eV), and by 0.1 at most, and had the right sign in 15 of the 15 of 0.2 eV or more. It missed 34 binding energies by 0.20 eV on average, or 0.05% (RPBE by 0.26 eV and PBEsol by 0.27 eV), and by 0.7 at most. In a change of those from one species or surface to another it missed by 0.29 eV, or 23% of the changes' mean size. That met our own marks. It had no case like this one, with such a species on this sort of substrate, so these values' errors may be larger. On the molecules by which we chose the PAW files, r²SCAN's shifts differed on average from those of all-electron PySCF, whose whole core relaxes, by 0.03 eV for O (2%; 8 molecules; 0.05 eV in the final-state part alone), 0.05 eV for C (1%; 10 molecules; 0.03 eV in the final-state part alone) and 0.07 eV for W (1%; 4 molecules; 0.03 eV in the final-state part alone). In tests on Al, Cu or Ru, a line moved by 0.02 eV on average and 0.07 at most with the holes twice as far apart, at the same coverage (6 holes, in PBEsol); by 0.01 eV on average and 0.02 at most with a finer k-mesh (6 holes, in PBEsol); by 0.04 eV on average and 0.14 at most with a cutoff of 600 eV and exact projectors (6 holes, in r²SCAN). At the top of a tall species the holes' distance moved one by 0.11 eV. No thicker slab of a metal was tested. No shift of a surface species from a free molecule was checked against measurements, and such a one also has the error of the face's vacuum level. The lines are for this coverage, and include the field of the species in the other cells. In three PBEsol tests outside metals, a quarter of the coverage moved a line by 0.14 to 0.37 eV, or 14 to 27% of the species' change to the vacuum level. A line also depends on its structure: bonds 0.02 Å shorter moved one molecule's Hf 4f by 0.22 eV.", "substrate": {"about": "Its own lines are of a hole in a supercell of 64 atoms of the bulk crystal, at the slab's calculated lattice. The scales' crystals have lattices of their own, so even a pure metal's line can differ a little from the one that sets its scale.", "binding_energy_eV": {"W 4f7/2": {"r²SCAN": 31.39, "RPBE": 31.39, "PBEsol": 31.39}}, "clean_face's_work_function_eV": {"r²SCAN": 4.92, "RPBE": 4.68, "PBEsol": 4.92}, "work_function_with_the_species_in_r²SCAN_eV": 5.09}, "lines": [{"line": "O 1s", "atom": "O1", "which_is": "O, bonded to 3 W of the surface", "atoms_like_it_with_itself": 1, "bond_lengths_ang": {"surface W": [2.04, 2.05, 2.06]}, "height_over_the_clean_face's_outermost_heavy_atom_ang": 1.2, "binding_energy_eV": {"r²SCAN": 530.58, "RPBE": 530.64, "PBEsol": 530.84}, "shifts": [{"from": "free CO2's O bonded to C", "eV": {"r²SCAN": -5.95, "RPBE": -5.93, "PBEsol": -5.67}, "initial-state_part_in_r²SCAN_eV": -0.64, "final-state_part_in_r²SCAN_eV": -5.31}], "in_r²SCAN": {"bader_charge_without_and_with_the_hole_e": [-1.14, -0.78], "species'_gain_of_bader_electrons_with_the_hole": 0.66, "correction_for_the_hole's_images_already_included_eV": 0.0}}, {"line": "C 1s", "atom": "C2", "which_is": "C in CO, bonded to O, and to 4 W of the surface", "atoms_like_it_with_itself": 1, "bond_lengths_ang": {"O": [1.26], "surface W": [1.99, 2.2, 2.67, 2.7]}, "height_over_the_clean_face's_outermost_heavy_atom_ang": 1.4, "binding_energy_eV": {"r²SCAN": 284.7, "RPBE": 284.7, "PBEsol": 284.92}, "shifts": [{"from": "free CO2's C bonded to 2 O", "eV": {"r²SCAN": -8.01, "RPBE": -7.78, "PBEsol": -7.55}, "initial-state_part_in_r²SCAN_eV": -2.01, "final-state_part_in_r²SCAN_eV": -6.0}], "in_r²SCAN": {"bader_charge_without_and_with_the_hole_e": [0.04, -0.56], "species'_gain_of_bader_electrons_with_the_hole": 1.08, "correction_for_the_hole's_images_already_included_eV": 0.0}}, {"line": "O 1s", "atom": "O3", "which_is": "O in CO, bonded to C, and to W of the surface", "atoms_like_it_with_itself": 1, "bond_lengths_ang": {"C": [1.26], "surface W": [2.18]}, "height_over_the_clean_face's_outermost_heavy_atom_ang": 2.1, "binding_energy_eV": {"r²SCAN": 531.04, "RPBE": 531.07, "PBEsol": 531.22}, "shifts": [{"from": "free CO2's O bonded to C", "eV": {"r²SCAN": -5.49, "RPBE": -5.5, "PBEsol": -5.29}, "initial-state_part_in_r²SCAN_eV": -0.43, "final-state_part_in_r²SCAN_eV": -5.06}], "in_r²SCAN": {"bader_charge_without_and_with_the_hole_e": [-1.16, -0.76], "species'_gain_of_bader_electrons_with_the_hole": 0.87, "correction_for_the_hole's_images_already_included_eV": 0.0}}, {"line": "W 4f7/2", "atom": "W4", "which_is": "surface W bonded to 10 W, and to O and C of the species", "atoms_like_it_with_itself": 2, "bond_lengths_ang": {"W": "2.65 to 3.21", "species O": [2.18], "species C": [2.2]}, "height_over_the_clean_face's_outermost_heavy_atom_ang": 0.1, "binding_energy_eV": {"r²SCAN": 31.37, "RPBE": 31.36, "PBEsol": 31.37}, "shifts": [{"from": "the substrate's own line", "eV": {"r²SCAN": -0.02, "RPBE": -0.03, "PBEsol": -0.02}, "initial-state_part_in_r²SCAN_eV": 0.13, "final-state_part_in_r²SCAN_eV": -0.15}], "in_r²SCAN": {"bader_charge_without_and_with_the_hole_e": [0.39, -0.17], "range_of_the_like_atoms'_initial-state_shifts_from_this_one_eV": [0.0, 0.29], "correction_for_the_hole's_images_already_included_eV": 0.0}}, {"line": "W 4f7/2", "atom": "W5", "which_is": "surface W bonded to 10 W, and to C of the species", "atoms_like_it_with_itself": 2, "bond_lengths_ang": {"W": "2.71 to 3.19", "species C": [1.99]}, "height_over_the_clean_face's_outermost_heavy_atom_ang": 0.1, "binding_energy_eV": {"r²SCAN": 31.23, "RPBE": 31.23, "PBEsol": 31.23}, "shifts": [{"from": "the substrate's own line", "eV": {"r²SCAN": -0.16, "RPBE": -0.16, "PBEsol": -0.16}, "initial-state_part_in_r²SCAN_eV": -0.12, "final-state_part_in_r²SCAN_eV": -0.04}], "in_r²SCAN": {"bader_charge_without_and_with_the_hole_e": [0.31, -0.27], "range_of_the_like_atoms'_initial-state_shifts_from_this_one_eV": [0.0, 0.14], "correction_for_the_hole's_images_already_included_eV": 0.0}}, {"line": "W 4f7/2", "atom": "W6", "which_is": "surface W bonded to 10 W, and to O of the species", "atoms_like_it_with_itself": 2, "bond_lengths_ang": {"W": "2.67 to 3.17", "species O": [2.04]}, "height_over_the_clean_face's_outermost_heavy_atom_ang": 0.0, "binding_energy_eV": {"r²SCAN": 31.32, "RPBE": 31.3, "PBEsol": 31.31}, "shifts": [{"from": "the substrate's own line", "eV": {"r²SCAN": -0.07, "RPBE": -0.09, "PBEsol": -0.08}, "initial-state_part_in_r²SCAN_eV": 0.07, "final-state_part_in_r²SCAN_eV": -0.14}], "in_r²SCAN": {"bader_charge_without_and_with_the_hole_e": [0.31, -0.25], "range_of_the_like_atoms'_initial-state_shifts_from_this_one_eV": [0.0, 0.23], "correction_for_the_hole's_images_already_included_eV": 0.0}}], "agreement_of_the_functionals": {"shifts_whose_sign_they_agree_on": 4, "shifts_whose_sign_they_disagree_on": 0, "other_shifts_within_0.1_eV_of_zero_in_one_or_more": 2, "their_mean_span": "0.16 eV, or 5% of the shifts' mean size"}, "clean_face's_top_atoms'_binding_energies_in_r²SCAN_eV": ["W bonded to 10 W, 0.0 Å deep: 31.16", "W bonded to 14 W, 2.2 Å deep: 31.40"], "structure": {"about": "In Å, with z along the outward normal. The atoms with lines are numbered, and the rest of the species and the slab's nearest atoms follow.", "cell_ang": [[10.951, 0.0, 0.0], [-3.65, 10.325, 0.0], [0.0, 0.0, 19.0]], "atoms": ["O1 0.00 0.00 0.00", "C2 3.32 -0.30 0.24", "O3 2.68 -1.14 0.93", "W4 2.40 -1.75 -1.13", "W5 4.12 0.89 -1.14", "W6 -1.36 0.95 -1.20", "W 1.41 0.95 -1.15", "W -0.37 -1.66 -1.16", "W 3.26 -4.26 -1.23", "W -4.03 0.91 -1.22", "W -2.22 3.49 -1.22", "W -0.39 2.20 -3.38", "W -2.21 -0.38 -3.38", "W 5.14 -1.67 -1.21", "W 3.25 -0.37 -3.38", "W 1.41 -2.97 -3.39", "W 3.25 3.50 -1.22", "W 5.10 2.23 -3.41", "W 4.16 -2.94 -3.38", "W -3.13 2.21 -3.39", "W 0.51 -4.24 -1.23", "W 2.36 2.21 -3.38", "W 0.53 -0.38 -3.35", "W 0.52 3.49 -1.24", "W 5.99 -0.36 -3.37", "W -3.14 -1.67 -1.23", "W 5.98 3.48 -1.23"]}, "run_times": ["the ground state of a slab in VASP, in PBEsol and then RPBE and then r²SCAN (67 atoms): 4,075 s on 16 vCPUs (AMD EPYC).", "a core hole of a slab in VASP, in PBEsol and then RPBE and then r²SCAN, 6 runs (67 atoms): 4,495 to 8,419 s each on 16 vCPUs (AMD EPYC, Intel Xeon)."]}